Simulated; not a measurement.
{"series": "Se on O's site in different crystals, at a charge of 0, as a scatterer of heat", "what_changes": "the host, in order of its own conductivity", "about": "These values are gathered from the members' own records, and the series may have further members that aren't given here. A pair of members is compared in the methods that have both. The methods disagree on it if two put it in opposite orders, each by more than any stated margin, and it's otherwise too close to tell if one is within that margin. Signs are counted likewise. A percentage is null where the mean size is within the margin. Agreement between methods doesn't show that they're right.", "quantities": [{"quantity": "the thermal resistivity that 1e20 defects per cm³ add at 300 K, in m K/kW", "methods_and_checks": ["Each value is from VASP's force constants in that method, our T-matrix for one defect, and phono3py's Boltzmann equation, with our own sum over the three lowest branches. HSE06 and PBEsol take part of their force constants from r²SCAN, so the three aren't independent. Scattering by free carriers is left out, and for dopants that give them the measured added resistivity is typically four times r²SCAN's. For other impurities r²SCAN's is typically off by a factor of 1.6, either way. Both missed our pass mark of 1.5. Defects nearly always lower the conductivity, so the tally of signs says little here."], "members": [{"member": "In2O3", "r²SCAN": 20.7, "HSE06": 20.5, "PBEsol": 22.6}, {"member": "monoclinic HfO2", "note": "It's at 4e (0.4295, 0.1655, 0.6568). In r²SCAN the guest has moved 0.8 Å off the site of the O that it replaces, so it isn't a plain substitution.", "r²SCAN": 19.5, "HSE06": 19.7, "PBEsol": 18.4}, {"member": "β-Ga2O3", "note": "It's at 4i (0.1647, 0, 0.6094).", "r²SCAN": 7.65, "HSE06": 8.26, "PBEsol": 8.17}, {"member": "ordered InGaZnO4", "note": "It's at 3a (0, 0, 0.3548).", "r²SCAN": 10.6, "HSE06": 10.8, "PBEsol": 11.5}, {"member": "Al2O3", "r²SCAN": 10.4, "HSE06": 10.6, "PBEsol": 10.8}, {"member": "ZnO", "r²SCAN": 12.2, "HSE06": 11.2, "PBEsol": 13.2}, {"member": "SnO2", "note": "In r²SCAN the guest has moved 0.6 Å off the site of the O that it replaces, so it isn't a plain substitution.", "r²SCAN": 9.91, "HSE06": 9.56, "PBEsol": 12.0}, {"member": "MgO", "r²SCAN": 9.4, "HSE06": 9.25, "PBEsol": 9.85}], "agreement": {"all methods": {"on_each_member's_sign": {"agree": 8, "disagree": 0}, "on_each_pair's_order": {"agree": 26, "disagree": 2}}, "HSE06 against r²SCAN": {"on_each_member's_sign": {"agree": 8, "disagree": 0}, "on_each_pair's_order": {"agree": 28, "disagree": 0}, "mean_difference": -0.0613, "mean_absolute_difference_as_percent_of_the_mean_size": 2.9, "mean_absolute_difference_in_changes_between_members_as_percent_of_their_mean_size": 10.5}, "PBEsol against r²SCAN": {"on_each_member's_sign": {"agree": 8, "disagree": 0}, "on_each_pair's_order": {"agree": 26, "disagree": 2}, "mean_difference": 0.77, "mean_absolute_difference_as_percent_of_the_mean_size": 8.3, "mean_absolute_difference_in_changes_between_members_as_percent_of_their_mean_size": 21.4}}}, {"quantity": "the fall in the conductivity, as a mean over directions, at 300 K with 1e20 defects per cm³, in per cent", "methods_and_checks": ["Each value is from VASP's force constants in that method, our T-matrix for one defect, and phono3py's Boltzmann equation, with our own sum over the three lowest branches. HSE06 and PBEsol take part of their force constants from r²SCAN, so the three aren't independent. Scattering by free carriers is left out, and for dopants that give them the measured added resistivity is typically four times r²SCAN's. For other impurities r²SCAN's is typically off by a factor of 1.6, either way. Both missed our pass mark of 1.5. Defects nearly always lower the conductivity, so the tally of signs says little here."], "members": [{"member": "In2O3", "r²SCAN": 21.0, "HSE06": 20.1, "PBEsol": 21.6}, {"member": "monoclinic HfO2", "note": "It's at 4e (0.4295, 0.1655, 0.6568). In r²SCAN the guest has moved 0.8 Å off the site of the O that it replaces, so it isn't a plain substitution.", "r²SCAN": 20.3, "HSE06": 20.4, "PBEsol": 19.5}, {"member": "β-Ga2O3", "note": "It's at 4i (0.1647, 0, 0.6094).", "r²SCAN": 12.7, "HSE06": 11.9, "PBEsol": 12.3}, {"member": "ordered InGaZnO4", "note": "It's at 3a (0, 0, 0.3548).", "r²SCAN": 20.7, "HSE06": 21.5, "PBEsol": 21.1}, {"member": "Al2O3", "r²SCAN": 28.8, "HSE06": 27.9, "PBEsol": 28.0}, {"member": "ZnO", "r²SCAN": 35.8, "HSE06": 36.6, "PBEsol": 36.7}, {"member": "SnO2", "note": "In r²SCAN the guest has moved 0.6 Å off the site of the O that it replaces, so it isn't a plain substitution.", "r²SCAN": 32.0, "HSE06": 31.4, "PBEsol": 31.6}, {"member": "MgO", "r²SCAN": 32.1, "HSE06": 32.1, "PBEsol": 33.2}], "agreement": {"margin": 1.0, "all methods": {"on_each_member's_sign": {"agree": 8, "disagree": 0}, "on_each_pair's_order": {"agree": 24, "disagree": 0, "too_close_to_tell": 4}}, "HSE06 against r²SCAN": {"on_each_member's_sign": {"agree": 8, "disagree": 0}, "on_each_pair's_order": {"agree": 24, "disagree": 0, "too_close_to_tell": 4}, "mean_difference": -0.187, "mean_absolute_difference_as_percent_of_the_mean_size": 2.4, "mean_absolute_difference_in_changes_between_members_as_percent_of_their_mean_size": 9.0}, "PBEsol against r²SCAN": {"on_each_member's_sign": {"agree": 8, "disagree": 0}, "on_each_pair's_order": {"agree": 24, "disagree": 0, "too_close_to_tell": 4}, "mean_difference": 0.075, "mean_absolute_difference_as_percent_of_the_mean_size": 2.7, "mean_absolute_difference_in_changes_between_members_as_percent_of_their_mean_size": 9.8}}}, {"quantity": "the guest's mean stiffness against being moved alone, as a change in per cent from that of the atom that it replaces", "methods_and_checks": ["Each value is from VASP's force constants in that method, our T-matrix for one defect, and phono3py's Boltzmann equation, with our own sum over the three lowest branches. HSE06 and PBEsol take part of their force constants from r²SCAN, so the three aren't independent. Scattering by free carriers is left out, and for dopants that give them the measured added resistivity is typically four times r²SCAN's. For other impurities r²SCAN's is typically off by a factor of 1.6, either way. Both missed our pass mark of 1.5."], "members": [{"member": "In2O3", "r²SCAN": 27.0, "HSE06": 27.0, "PBEsol": 25.0}, {"member": "monoclinic HfO2", "note": "It's at 4e (0.4295, 0.1655, 0.6568). In r²SCAN the guest has moved 0.8 Å off the site of the O that it replaces, so it isn't a plain substitution.", "r²SCAN": 15.0, "HSE06": 14.0, "PBEsol": 12.0}, {"member": "β-Ga2O3", "note": "It's at 4i (0.1647, 0, 0.6094).", "r²SCAN": 2.0, "HSE06": 2.0, "PBEsol": 3.0}, {"member": "ordered InGaZnO4", "note": "It's at 3a (0, 0, 0.3548).", "r²SCAN": 7.0, "HSE06": 7.0, "PBEsol": 7.0}, {"member": "Al2O3", "r²SCAN": 55.0, "HSE06": 53.0, "PBEsol": 54.0}, {"member": "ZnO", "r²SCAN": 3.0, "HSE06": 3.0, "PBEsol": 3.0}, {"member": "SnO2", "note": "In r²SCAN the guest has moved 0.6 Å off the site of the O that it replaces, so it isn't a plain substitution.", "r²SCAN": 25.0, "HSE06": 26.0, "PBEsol": 23.0}, {"member": "MgO", "r²SCAN": 88.0, "HSE06": 83.0, "PBEsol": 87.0}], "agreement": {"margin": 2.0, "all methods": {"on_each_member's_sign": {"agree": 7, "disagree": 0, "too_close_to_tell": 1}, "on_each_pair's_order": {"agree": 26, "disagree": 0, "too_close_to_tell": 2}}, "HSE06 against r²SCAN": {"on_each_member's_sign": {"agree": 7, "disagree": 0, "too_close_to_tell": 1}, "on_each_pair's_order": {"agree": 26, "disagree": 0, "too_close_to_tell": 2}, "mean_difference": -0.875, "mean_absolute_difference_as_percent_of_the_mean_size": 4.1, "mean_absolute_difference_in_changes_between_members_as_percent_of_their_mean_size": 5.9}, "PBEsol against r²SCAN": {"on_each_member's_sign": {"agree": 7, "disagree": 0, "too_close_to_tell": 1}, "on_each_pair's_order": {"agree": 26, "disagree": 0, "too_close_to_tell": 2}, "mean_difference": -1.0, "mean_absolute_difference_as_percent_of_the_mean_size": 4.5, "mean_absolute_difference_in_changes_between_members_as_percent_of_their_mean_size": 4.7}}}]}